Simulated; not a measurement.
{"formula": "TlCu3Co4O12", "space_group": "Im-3", "property": "band gap", "method": {"name": "HSE06, without phonons or spin–orbit coupling, but for the values that name the coupling", "program": "dft", "known_error": "In our tests on eight compounds of Cr, Fe, Co or Ni without moments, HSE06's gap was always wider than the measured one, by 0.5 to 2.3 eV, about as much as it lay above plain r²SCAN's."}, "notes": ["If this gap lies between the filled and the empty d levels of Co, HSE06 may overstate it, since in pyrite it sets such levels over 1 eV farther apart than GW does (Zhang and Jiang, 2021, Front. Chem. 9, 747972).", "The change that spin–orbit coupling makes to the gap is from HSE06 made self-consistent with it.", "The remaining notes are on the crystal's structure and ground state.", "r²SCAN binds monovalent Cu in oxides too weakly against divalent Cu and the metal, by about 0.1 eV for each Cu atom in our test against measurement. So it makes Cu₂O unstable against CuO and Cu, though the real one is stable."], "caution": "The crystal's structure or ground state is in some doubt; see the notes after the results.", "structure": {"cell": {"a": 7.102}, "sites": [["Tl", "2a", 0, 0, 0], ["Cu", "6b", 0, 0.5, 0.5], ["Co", "8c", 0.25, 0.25, 0.25], ["O", "24g", 0, 0.1744, 0.3078]], "relaxed_in": "r²SCAN+U (U = 2.3 eV on Co)", "starting_structure": "a calculated one from the Alexandria database"}, "values": {"band_gap_eV": 1.95, "gap_type": "direct", "valence_top_at": "Γ", "conduction_bottom_at": "Γ", "least_direct_gap_eV": 1.95, "band_gap_with_spin_orbit_eV": 1.92, "least_direct_gap_with_spin_orbit_eV": 1.92}, "ground_state": {"method": "r²SCAN+U", "program": "dft", "energy_above_hull_meV_per_atom": 51, "band_gap_eV": 0.73, "band_gap_with_spin_orbit_eV": 0.7, "magnetic_order": "none"}, "notes_on_the_results": {"notes": ["The remaining notes are on the crystal's structure and ground state.", "One compound that might be among its lowest competing phases, Cu₅Co₁₉O₃₂ (structure by analogy, space group R3m, with 56 atoms in its primitive cell), went uncalculated, so the energy above the hull may be too low."]}, "run_times": {"this_property": ["HSE06 single point with band energies, 2 runs (20 atoms, bands at 3 k-points): 18 s (5×5×5 k-mesh) and 23 s (108 k-points) on 16 vCPUs (AMD EPYC).", "r²SCAN single point, 2 runs (20 atoms): 8 s (4×4×4 k-mesh) and 14 s (6×6×6 k-mesh) on 4 vCPUs (Intel Xeon).", "r²SCAN single point with band energies (20 atoms, 5×5×5 k-mesh, bands at 59 k-points): 12 s on 16 vCPUs (Intel Xeon).", "r²SCAN single point with band energies (20 atoms, 5×5×5 k-mesh, bands at 2 k-points): 11 s on 4 vCPUs (Intel Xeon).", "r²SCAN+SOC single point with band energies (20 atoms, 4×4×4 k-mesh, with a search for the band edges over many further k-points): 10 s on 16 vCPUs (Intel Xeon).", "HSE06+SOC single point (20 atoms, 5×5×5 k-mesh): 2.9 min on 32 vCPUs (Intel Xeon).", "Together these used 1.9 vCPU-hours.", "Of these, the runs added for a hybrid functional (methods run: HSE06) used 6.1 vCPU-minutes.", "Of these, the runs added for HSE06 with spin–orbit coupling (methods run: r²SCAN, HSE06, r²SCAN+SOC, HSE06+SOC) used 1.8 vCPU-hours.", "A calculation may also rest on runs that weren't added for it."]}}